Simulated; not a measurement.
{"formula": "ZrMoO4", "space_group": "I4_1/amd", "property": "relaxed structure and formation energy", "method": {"name": "r²SCAN+U (U = 2.7 eV on Mo)", "program": "our DFT code", "known_error": "On oxides and halides with a U in our tests, it missed measured formation enthalpies by 0.03 eV per atom and volumes by 1% on average. Its competing phases and elements may have used any of our builds. Put on one zero, their energies agreed within 0.13 meV per atom in nine of ten, but about one magnetic run in fifty ended in another state."}, "notes": ["The hull is built from a list of measured and predicted phases of these elements, in the same method. Most of those were relaxed by a learned potential and then loosely by DFT, which in a few left the potential's cell as it was.", "The energies of the metals with a U, and of O₂, F₂ and Cl₂, each have a shift that is fitted to measured formation enthalpies.", "The formation energy is relative to ω-Zr (not its usual form), Mo's fitted energy and O₂'s fitted energy.", "Our list of phases has no other structure of this formula, so none was compared.", "In r²SCAN+U, our DFT code puts Mo₂O₃, of which our lists have no measured sample, 0.2 eV per Mo below a mixture of Mo and MoO₂, with the metal at its fitted energy. VASP, whose U acts on other orbitals, puts it 0.1 eV above. So the energy of a reaction in which trivalent Mo changes its valence is unsure by a few tenths of an eV per Mo, which can bear on the energy above the hull.", "The gap in r²SCAN+U may be too narrow, but a U on Mo or W can also open a gap in a crystal that is really a metal.", "r²SCAN+U can choose the wrong magnetic order, or give one to a crystal that really has none."], "caution": "Some of these results are doubtful; see the notes after them.", "values": {"formation_energy_eV_per_atom": -2.9, "energy_above_hull_meV_per_atom": 46, "band_gap_eV": 2.77, "gap_is_direct": false, "least_direct_gap_eV": 3.19, "density_g_per_cm3": 6.6, "volume_Å3_per_atom": 10.53, "magnetic_order": "ferromagnetic", "kind_of_order_is_decided_in_this_method": true, "net_moment_μB_per_formula_unit": 2.0, "dimensions_of_bonding": 3, "is_polar": false, "nearest_neighbours_Å": {"Mo–O": 2.16, "Zr–O": 2.19}, "neighbours": {"Zr": "8 O at 2.19 Å [ZrO₈ cube]", "Mo": "8 O at 2.16 Å [MoO₈ cube]", "O": "2 Mo at 2.16 Å and 2 Zr at 2.19 Å"}, "shortest_distances_of_other_pairs_Å": {"Zr–Zr": 3.55, "Zr–Mo": 3.55, "Mo–Mo": 3.55}, "lowest_mixture_of_other_formulas": [{"formula": "MoO2", "space_group": "P4_2/mnm", "share_of_atoms": 0.5, "formation_energy_eV_per_atom": -2.052, "structure_is_from": "the Materials Project"}, {"formula": "ZrO2", "space_group": "P2_1/c", "share_of_atoms": 0.5, "formation_energy_eV_per_atom": -3.841, "structure_is_from": "the Materials Project"}], "energy_above_that_mixture_meV_per_atom": 46}, "structure": {"origin_choice": 2, "cell": {"a": 5.018, "c": 10.034}, "sites": [["Zr", "4a", 0, 0.75, 0.125], ["Mo", "4b", 0, 0.25, 0.375], ["O", "16f", 0.2562, 0, 0]], "relaxed_in": "r²SCAN+U (U = 2.7 eV on Mo)", "before_relaxation": {"source": "a calculated one from the Alexandria database", "space_group": "I4_1/amd", "origin_choice": 2, "cell": {"a": 5.091, "c": 10.182}, "sites": [["Zr", "4a", 0, 0.75, 0.125], ["Mo", "4b", 0, 0.25, 0.375], ["O", "16f", 0.2552, 0, 0]]}}, "notes_on_the_results": {"notes": ["A learned potential took the relaxation's first steps, and DFT finished it. Its relaxation looked for no distortion of lower symmetry, except any that an order of spins or orbitals brings. A separate calculation of its harmonic phonons, in the same method, gave an imaginary mode. That may mean that the crystal would distort at 0 K, but in a metal or a magnet it can also be only an error of that calculation. These values are for the structure as given.", "Through its 8 O, Zr shares edges with 4 Zr and 8 Mo. Through its 8 O, Mo shares edges with 8 Zr and 4 Mo.", "The gap depends on the magnetic order: on the k-points of the final runs in r²SCAN+U, an order with opposed spins at +1.4 meV per Mo has a gap about 0.4 eV wider than the given order's.", "Occupations of the d shells' natural orbitals, out of 1 for each spin, with U = 2.7 eV on Mo: Mo, majority 0.99 × 2, 0.34 × 2, 0.33 and minority 0.28 × 3, 0.11, 0.10.", "The electrons with a U may settle in several states, and this is the lowest that a search found in this cell.", "The band gap is indirect, from the zone-boundary point k = (0.5, 0, 0.5) to a point near k = (0.45, 0.45, 0). Both edges of the gap belong to the majority spin. The least direct gap within one spin lies at a point near k = (0.4, 0.4, 0.37). Here k is in the reciprocal axes of the conventional cell.", "A U works against bonds between atoms of Mo or W, and favours moments in their place. In our tests the U stretched the Mo–Mo pairs of four halides 0.6 to 0.7 Å beyond their measured lengths, which r²SCAN alone missed by 0.2 to 0.3. It stretched two other crystals' by 0.2, and left several as they were. In this crystal, atoms of Mo or W have moments, and their polyhedra share edges or faces. Not all such neighbours really bond. But if these do, their moments, their couplings and the gap may be false, and a form with shorter bonds may be more stable. An oxide may also seem much more stable than it is: of 36 with such moments, the U lowered the energy above the hull in 28, and by over 100 meV per atom in 11."]}, "run_times": {"relaxation_and_ground_state": ["The learned potential PET-MAD, first guess at the structure, which DFT may not use (12 atoms): 14 s on 4 vCPUs (Intel Xeon).", "Our DFT code, r²SCAN+U single point, 10 runs: from 6 s (12 atoms, 75 k-points, light settings) to 24 s (24 atoms, 64 k-points, spin-polarised, light settings) on 4 vCPUs (AMD EPYC), summing to 1.7 min.", "Our DFT code, r²SCAN+U single point, 4 runs (24 atoms, spin-polarised): from 9 s (64 k-points, light settings) to 14 s (144 k-points) on 16 vCPUs (AMD EPYC), summing to 44 s.", "Our DFT code, r²SCAN+U search for the lowest filling of the orbitals, 2 runs (12 atoms, 16 k-points, spin-polarised, light settings): 6 s each on 4 vCPUs (AMD EPYC).", "Our DFT code, r²SCAN+U relaxation (12 atoms, 75 k-points, spin-polarised, 6 steps): 15 s on 4 vCPUs (AMD EPYC).", "Our DFT code, r²SCAN+U single point with band energies, 3 runs (12 atoms, 288 k-points, spin-polarised): from 8 s (bands at 51 k-points) to 10 s (bands at 55 k-points) on 16 vCPUs (AMD EPYC), summing to 26 s.", "Our DFT code, r²SCAN+U single point with band energies, 2 runs (12 atoms, 288 k-points, bands at 10 k-points, spin-polarised): 14 to 15 s each on 4 vCPUs (AMD EPYC).", "Together these used 30 vCPU-minutes."]}}